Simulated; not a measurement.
{"formula": "NaBa3Si23", "space_group": "Pm-3n", "property": "optical response and colour of a metal", "method": {"name": "r²SCAN", "program": "dft", "known_error": "In our tests on 21 metals, its reflectance near 633 nm missed the measured one by 4 percentage points in the median, but by 19 to 28 in copper, TiN and AuAl₂, and in an earlier test by 38 in VN."}, "notes": ["The spectrum is that of independent particles, without local fields or spin–orbit coupling. The free electrons' damping isn't calculated, but taken as 0.1 eV. The transitions between bands are smeared by 0.1 eV, and their lifetimes, which would smooth peaks and dips, are left out.", "A reflectance is a flat surface's at normal incidence, and the colour is that of its mirror reflection in daylight. They and ε are means over polarisations. The film is free-standing and has that mean ε, and the sunlight is AM1.5G. The sphere is far smaller than the wavelength, and a value for a range is a mean over photon energy. The dip is the lowest clear local minimum from 390 to 750 nm, and its place is only rough.", "The lowest plasmon is taken as the first energy at which ε₁ rises through zero with an ε₂ under 2, or under 5 if that zero is sharp. The strongest peak of energy loss can lie far higher. Over 8 eV ε₁ often grazes zero, so the plasmon can be many eV wide, and another zero could have counted. Its energy hasn't been tested against measurement."], "structure": {"cell": {"a": 10.286}, "sites": [["Na", "2a", 0, 0, 0], ["Ba", "6c", 0.25, 0, 0.5], ["Si", "6d", 0.25, 0.5, 0], ["Si", "16i", 0.1841, 0.1841, 0.1841], ["Si", "24k", 0, 0.1209, 0.3043]], "relaxed_in": "r²SCAN", "starting_structure": "a measured one from the Crystallography Open Database"}, "values": {"unscreened_plasma_energy_of_free_electrons_eV": 1.72, "lowest_plasmon_eV": 14.14, "interband_onset_eV": null, "reflectance_percent": {"450 nm": 45, "550 nm": 32, "633 nm": 27, "650 nm": 28}, "permittivity_at_633_nm": {"ε1": 6.4, "ε2": 5.7}, "dip_in_reflectance": {"wavelength_nm": 620, "reflectance_percent": 27}, "interband_ε2": {"0.5 eV": 89, "0.75 eV": 39, "1 eV": 23, "1.25 eV": 12, "1.5 eV": 10, "2 eV": 5.3, "3 eV": 19, "5 eV": 12}, "colour_CIELAB": {"L*": 63, "a*": 0, "b*": -15, "C*": 15}, "sunlight_absorbed_by_an_opaque_piece_percent": 55, "daylight_through_a_10_nm_film_percent": 51, "absorption_of_a_small_sphere_in_water_um2_per_um3": {"400 to 700 nm": 6.7, "700 to 1350 nm": 10}, "mean_interband_ε2_from_800_to_2500_nm": 29}, "ground_state": {"method": "r²SCAN", "program": "dft", "energy_above_hull_meV_per_atom": 32, "magnetic_order": "none"}, "notes_on_the_results": {"notes": ["The mean ε₁ first rises through zero at 1.43 eV, but with an ε₂ of 11 that is too damped to count as a plasmon. The lowest zero that is sharp, or has little loss, is the plasmon at 14.14 eV.", "Up to 8 eV, the mean ε₂ of the transitions between bands has a local peak of 25 at 3.7 eV. It is already over 1 at 0.3 eV, the lowest energy that is looked at, so no onset is given. A clear window, in which it stays under 1 just above the plasmon, is looked for only where the plasmon lies under 5 eV.", "Between 0.5 and 5 eV, a small sphere of it in water absorbs with its most prominent peak at 1.60 eV, where its cross-section for each volume is 15 μm² per μm³ and ε is 1.5 + 8.6i. By 5 eV that cross-section has risen further, to 39. The sphere's plasmon needs ε₁ near −3.5 and a small ε₂."]}, "run_times": {"this_property": ["r²SCAN single point with independent-particle optics (54 atoms, 54 k-points, 472 bands, k·p interpolation between the k-points): 89 s on 16 vCPUs (AMD EPYC)."]}}